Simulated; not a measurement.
{"formula": "Sc3Fe2RhGe3", "space_group": "Amm2", "property": "magnetic moments under pressure", "method": {"name": "r²SCAN, from cells of slightly less and more volume with the shape and atoms relaxed, at 0 K", "program": "dft", "known_error": "In our tests of r²SCAN on three strongly magnetic metals, the net moment's fall with pressure was within 12% of the measured one in two of them, but three times too small in YFe₂, and in 29 crystals whose d ln m/d ln V was 1 or more, another meta-GGA found no magnetic order in half, and typically differed by a factor of two in the rest."}, "notes": ["The remaining notes are on the crystal's structure and ground state.", "r²SCAN puts the magnetic metals Cr, Fe and Co too low in energy beside many of their compounds, so one that has been made can seem unstable, most of all where that element is among its competing phases.", "r²SCAN can give a metal moments that are too large, or that the real one lacks, and can choose the wrong order."], "caution": "Some of these results are doubtful; see the notes after them.", "structure": {"cell": {"a": 3.813, "b": 11.516, "c": 6.661}, "sites": [["Sc", "2a", 0, 0, 0], ["Sc", "4d", 0, 0.2086, 0.3537], ["Fe", "4e", 0.5, 0.1225, 0.6907], ["Rh", "2b", 0.5, 0, 0.3284], ["Ge", "2a", 0, 0, 0.5782], ["Ge", "4e", 0.5, 0.1689, 0.0635]], "relaxed_in": "r²SCAN", "starting_structure": "a calculated one from the Open Quantum Materials Database"}, "values": {"log_moment_slope_with_log_volume": 1.13, "hydrostatic_bulk_modulus_GPa": 115}, "ground_state": {"method": "r²SCAN", "program": "dft", "energy_above_hull_meV_per_atom": 34, "magnetic_order": "antiferromagnetic"}, "notes_on_the_results": {"notes": ["With 2% less and more volume (steps of 0.02 in ln V), and the shape and atoms relaxed, in the same magnetic order, the pressure changes by +2.40 and −2.22 GPa, which is a bulk modulus of 115 GPa. Each 1% of volume changes a by 0.41%, b by 0.35% and c by 0.24%.", "The integral of the spin density's size, which is 0.68 μB per atom, changes by −2.35% when squeezed and by +2.17% when stretched, so d ln m/d ln V is 1.13.", "Its elastic constants didn't settle whether the structure is mechanically stable, and these results are for it with its symmetry kept.", "The remaining notes are on the crystal's structure and ground state.", "Against the structure on which the magnetic orders were first compared, the lowest one's relaxation strains the crystal by up to 1.8% and shifts atoms by up to 0.12 Å."]}, "run_times": {"this_property": ["r²SCAN relaxation in a fixed cell, 8 runs (18 atoms, 324 k-points, spin-polarised): from 73 s (1 step) to 2.6 min (5 steps) on 16 vCPUs (AMD EPYC), summing to 15 min."]}}